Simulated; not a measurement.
{"formula": "Y3Ag4AsS8", "space_group": "R-3m", "property": "relaxed structure and formation energy", "method": {"name": "r²SCAN", "program": "dft", "known_error": "On compounds other than oxides and halides in our tests, it missed measured formation enthalpies by 0.06 eV per atom and volumes by 1.6% on average. Its competing phases and elements may have used any of our builds. Put on one zero, their energies agreed within 0.13 meV per atom in nine of ten, but about one magnetic run in fifty ended in another state."}, "notes": ["A learned potential took the relaxation's first steps, and DFT finished it. No distortion of lower symmetry was looked for, except any that an order of spins or orbitals brings, so the crystal may be unstable against one.", "The hull is built from a list of measured and predicted phases of these elements, in the same method. Most of those were relaxed by a learned potential and then loosely by DFT, which in a few left the potential's cell as it was.", "In our tests the cohesive energies of 22 transition metals missed by 0.4 eV per atom on average, and a compound carries its elements' errors in proportion.", "A label such as Ag1 counts that element's sites, in the structure's order.", "Our list of phases has no other structure of this formula, so none was compared.", "r²SCAN puts Cu's and Ag's filled d levels too high, so such a compound's gap is typically 0.6 to 1.1 eV too narrow, and can close."], "caution": "Some of these results are doubtful; see the notes after them.", "values": {"formation_energy_eV_per_atom": -1.147, "energy_above_hull_meV_per_atom": 72, "cohesive_energy_eV_per_atom": 4.29, "band_gap_eV": 0.81, "density_g_per_cm3": 5.12, "volume_Å3_per_atom": 20.89, "magnetic_order": "none", "dimensions_of_bonding": 3, "is_polar": false, "nearest_neighbours_Å": {"As–S": 2.64, "Y–S": 2.72, "Ag–S": 2.77}, "neighbours": {"Ag1": "6 S at 2.87 Å [AgS₆ octahedron]", "Ag2": "6 S (4 at 2.77 and 2 at 2.79 Å) [AgS₆ octahedron, angles 87 to 93°]", "Y": "6 S (2 at 2.72 and 4 at 2.75 Å) [YS₆ octahedron, angles 84 to 96°]", "As": "6 S at 2.64 Å [AsS₆ octahedron]", "S1": "3 Y at 2.72 Å and 3 Ag at 2.79 Å", "S2": "1 As at 2.64 Å, 2 Y at 2.75 Å and 3 Ag (2 at 2.77 and 1 at 2.87 Å)"}, "shortest_distances_of_other_pairs_Å": {"Ag–Y": 3.85, "Ag–Ag": 3.94, "Y–Y": 3.94}, "lowest_mixture_of_other_formulas": [{"formula": "YAgS2", "space_group": "Pnma", "share_of_atoms": 0.75, "formation_energy_eV_per_atom": -1.566, "structure_is_by_analogy": true}, {"formula": "AgAsS2", "space_group": "R-3", "share_of_atoms": 0.25, "formation_energy_eV_per_atom": -0.177, "structure_is_from": "the Materials Project"}], "energy_above_that_mixture_meV_per_atom": 72}, "structure": {"cell": {"a": 7.889, "c": 18.601}, "sites": [["Ag", "3a", 0, 0, 0], ["Ag", "9e", 0.5, 0, 0], ["Y", "9d", 0.5, 0, 0.5], ["As", "3b", 0, 0, 0.5], ["S", "6c", 0, 0, 0.2464], ["S", "18h", 0.1607, 0.8393, 0.5789]], "relaxed_in": "r²SCAN", "before_relaxation": {"source": "a calculated one from the Alexandria database", "space_group": "R-3m", "cell": {"a": 7.932, "c": 18.617}, "sites": [["Ag", "3a", 0, 0, 0], ["Ag", "9e", 0.5, 0, 0], ["Y", "9d", 0.5, 0, 0.5], ["As", "3b", 0, 0, 0.5], ["S", "6c", 0, 0, 0.2462], ["S", "18h", 0.1603, 0.8397, 0.5789]]}}, "notes_on_the_results": {"notes": ["Through its 6 S, Ag1 shares edges with 6 Ag and 6 Y, and corners with 6 As. Through its 6 S, Ag2 shares edges with 6 Ag, 4 Y and 2 As, and corners with 6 Y. Through its 6 S, Y shares edges with 6 Ag, 4 Y and 2 As, and corners with 6 Ag. Through its 6 S, As shares edges with 6 Ag and 6 Y, and corners with 6 Ag.", "The formation energy is relative to fcc Ag, hcp Y (ferromagnetic in r²SCAN, unlike the real metal; the moments lower that metal by about 40 meV per Y atom), black As (not its usual form) and orthorhombic S₈.", "No moments survive from a start with parallel spins.", "Whether the band gap is direct is left open, since the calculated cell is nearly 4 copies of a smaller one, whose bands it folds together."]}, "run_times": {"relaxation_and_ground_state": ["The learned potential PET-MAD, first guess at the structure, which DFT may not use (16 atoms): 9 s on 4 vCPUs (AMD EPYC).", "r²SCAN single point, 2 runs (16 atoms): 12 s (3×3×3 k-mesh, spin-polarised) and 13 s (5×5×5 k-mesh) on 4 vCPUs (AMD EPYC).", "r²SCAN relaxation (16 atoms, 3×3×3 k-mesh, 4 steps): 12 s on 4 vCPUs (AMD EPYC).", "r²SCAN single point with band energies, 3 runs (16 atoms, 4×4×4 k-mesh): from 8 s (bands at 42 k-points) to 11 s (bands at 62 k-points) on 16 vCPUs (AMD EPYC), summing to 27 s.", "Together these used 10 vCPU-minutes."]}}